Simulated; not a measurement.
{"formula": "Sc3ZrMn8", "space_group": "P1", "property": "relaxed structure and formation energy", "method": {"name": "r²SCAN", "program": "dft", "known_error": "On magnetic metals in our tests, it missed measured formation enthalpies by 0.08 eV per atom and volumes by 2% on average. Its competing phases and elements may have used any of our builds. Put on one zero, their energies agreed within 0.13 meV per atom in nine of ten, but about one magnetic run in fifty ended in another state."}, "notes": ["A learned potential took the relaxation's first steps, and DFT finished it. No distortion of lower symmetry was looked for, except any that an order of spins or orbitals brings, so the crystal may be unstable against one.", "The hull is built from a list of measured and predicted phases of these elements, in the same method. Most of those were relaxed by a learned potential and then loosely by DFT, which in a few left the potential's cell as it was.", "In our tests the cohesive energies of 22 transition metals missed by 0.4 eV per atom on average, and a compound carries its elements' errors in proportion.", "The states at the Fermi level are averaged over about 0.1 eV.", "A label such as Sc1 counts that element's sites, in the structure's order.", "Our list of phases has no other structure of this formula, so none was compared.", "r²SCAN can give a metal moments that are too large, or that the real one lacks, and can choose the wrong order.", "r²SCAN's large moments on Mn made several metals' volumes over 5% too large in our tests."], "caution": "Some of these results are doubtful; see the notes after them.", "structure": {"cell": {"a": 5.178, "b": 5.234, "c": 8.988, "alpha": 74.05, "beta": 73.36, "gamma": 60.36}, "sites": [["Sc", "1a", 0, 0, 0], ["Sc", "1a", 0.1514, 0.1295, 0.6229], ["Sc", "1a", 0.624, 0.6284, 0.1245], ["Zr", "1a", 0.5295, 0.501, 0.4953], ["Mn", "1a", 0.074, 0.5658, 0.3123], ["Mn", "1a", 0.0779, 0.0643, 0.3126], ["Mn", "1a", 0.078, 0.5643, 0.809], ["Mn", "1a", 0.3021, 0.3146, 0.0606], ["Mn", "1a", 0.5745, 0.0666, 0.3129], ["Mn", "1a", 0.5761, 0.0652, 0.8098], ["Mn", "1a", 0.5771, 0.5646, 0.8096], ["Mn", "1a", 0.8431, 0.8169, 0.5616]], "relaxed_in": "r²SCAN", "before_relaxation": {"source": "a calculated one from the Alexandria database", "space_group": "R3m", "cell": {"a": 4.97, "c": 23.782}, "sites": [["Sc", "3a", 0, 0, 0], ["Sc", "3a", 0, 0, 0.1247], ["Sc", "3a", 0, 0, 0.4986], ["Zr", "3a", 0, 0, 0.6244], ["Mn", "3a", 0, 0, 0.3121], ["Mn", "3a", 0, 0, 0.8114], ["Mn", "9b", 0.1659, 0.8341, 0.3951], ["Mn", "9b", 0.1668, 0.8332, 0.8952]]}}, "values": {"formation_energy_eV_per_atom": -0.122, "energy_above_hull_meV_per_atom": 24, "cohesive_energy_eV_per_atom": 3.76, "band_gap_eV": 0.0, "states_at_fermi_level_per_eV_per_atom": 0.81, "unenhanced_sommerfeld_coefficient_mJ_per_K2_per_mol_of_atoms": 1.91, "density_g_per_cm3": 5.52, "volume_Å3_per_atom": 16.69, "magnetic_order": "ferrimagnetic", "kind_of_order_is_decided_in_this_method": false, "net_moment_μB_per_formula_unit": 0.65, "dimensions_of_bonding": 3, "is_polar": true, "nearest_neighbours_Å": {"Mn–Mn": 2.55, "Zr–Mn": 2.96, "Sc–Mn": 2.97}, "neighbours": {"Sc1": "12 Mn at 2.99 to 3.14 Å and 4 Sc (2 at 3.18 and 2 at 3.21 Å)", "Sc2": "12 Mn at 2.97 to 3.12 Å, 3 Zr (2 at 3.19 and 1 at 3.22 Å) and 1 Sc at 3.21 Å", "Sc3": "12 Mn at 2.99 to 3.13 Å, 1 Zr at 3.16 Å and 3 Sc (2 at 3.18 and 1 at 3.21 Å)", "Zr": "12 Mn at 2.96 to 3.09 Å and 4 Sc (1 at 3.16, 2 at 3.19 and 1 at 3.22 Å)", "Mn1 and Mn2": "6 Mn at 2.56 to 2.62 Å, 2 Zr at 2.96 to 3.09 Å and 4 Sc at 2.99 to 3.13 Å [icosahedron]", "Mn3 and Mn6": "6 Mn at 2.55 to 2.62 Å, 5 Sc at 2.97 to 3.14 Å and 1 Zr at 3.08 to 3.09 Å [icosahedron]", "Mn4": "6 Mn at 2.56 to 2.69 Å and 6 Sc at 3.00 to 3.10 Å [icosahedron]", "Mn5": "6 Mn at 2.58 to 2.69 Å, 4 Sc at 2.99 to 3.08 Å and 2 Zr at 3.04 and 3.05 Å [icosahedron]", "Mn7": "6 Mn at 2.59 to 2.68 Å, 1 Zr at 3.02 Å and 5 Sc at 3.03 to 3.09 Å [icosahedron]", "Mn8": "6 Mn at 2.55 to 2.65 Å, 3 Sc (1 at 3.02, 1 at 3.06 and 1 at 3.09 Å) and 3 Zr (1 at 3.04, 1 at 3.07 and 1 at 3.08 Å) [icosahedron]"}, "lowest_mixture_of_other_formulas": [{"formula": "ScMn2", "space_group": "Fd-3m", "share_of_atoms": 0.75, "formation_energy_eV_per_atom": -0.138, "structure_is_by_analogy": true}, {"formula": "ZrMn2", "space_group": "P6_3/mmc", "share_of_atoms": 0.25, "formation_energy_eV_per_atom": -0.171, "structure_is_from": "the Materials Project"}], "energy_above_that_mixture_meV_per_atom": 24}, "notes_on_the_results": {"notes": ["The crystal's relaxation began in space group R3m with 12 atoms in the primitive cell, and didn't keep that symmetry.", "The formation energy is relative to hcp Sc (ferromagnetic in r²SCAN, unlike the real metal; the moments lower that metal by about 40 meV per Sc atom), ω-Zr (lower in r²SCAN than its usual form) and antiferromagnetic δ-Mn (lower in r²SCAN than its usual form).", "The magnetic order is undecided, since the lowest states are too close to rank with confidence."]}, "run_times": {"relaxation_and_ground_state": ["The learned potential PET-OMat, first guess at the structure, which DFT may not use (12 atoms): 12 s on 4 vCPUs (AMD EPYC).", "r²SCAN single point, 2 runs (12 atoms, spin-polarised): 79 s (256 k-points, light settings) and 4.0 min (64 k-points) on 4 vCPUs (AMD EPYC).", "r²SCAN single point (12 atoms, 256 k-points, spin-polarised, light settings): 1.7 min on 16 vCPUs (AMD EPYC).", "r²SCAN relaxation, 10 runs (12 atoms, spin-polarised): from 18 s (196 k-points, 4 steps) to 96 s (196 k-points, 8 steps) on 16 vCPUs (AMD EPYC), summing to 9.6 min.", "r²SCAN single point, 19 runs (12 atoms, 256 k-points, spin-polarised, light settings): 34 to 43 s each on 4 vCPUs (AMD EPYC), summing to 12 min.", "r²SCAN single point, 53 runs (spin-polarised): from 17 s (12 atoms, 256 k-points, light settings) to 1.7 min (12 atoms, 500 k-points) on 16 vCPUs, summing to 26 min.", "r²SCAN single point, with its SCF unconverged (12 atoms, 256 k-points, spin-polarised, light settings): 5.7 min on 4 vCPUs (AMD EPYC).", "r²SCAN single point with band energies, 2 runs (12 atoms, 500 k-points, spin-polarised): 2.1 min (bands at 298 k-points) and 2.1 min (bands at 297 k-points) on 16 vCPUs.", "Together these used 13 vCPU-hours."]}}